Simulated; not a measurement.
{"formula": "Sc2FeIr5B2", "space_group": "P4/mbm", "property": "magnetic moments under pressure", "method": {"name": "r²SCAN, from cells of slightly less and more volume with the shape and atoms relaxed, at 0 K", "program": "dft", "known_error": "In our tests of r²SCAN on three strongly magnetic metals, the net moment's fall with pressure was within 12% of the measured one in two of them, but three times too small in YFe₂, and in 29 crystals whose d ln m/d ln V was 1 or more, another meta-GGA found no magnetic order in half, and typically differed by a factor of two in the rest."}, "notes": ["The values leave out spin–orbit coupling.", "The remaining notes are on the crystal's structure and ground state.", "r²SCAN can give a metal moments that are too large, or that the real one lacks, and can choose the wrong order."], "values": {"log_moment_slope_with_log_volume": 0.39, "hydrostatic_bulk_modulus_GPa": 250}, "structure": {"cell": {"a": 9.356, "c": 3.035}, "sites": [["Sc", "4g", 0.1765, 0.6765, 0], ["Fe", "2a", 0, 0, 0], ["Ir", "2c", 0, 0.5, 0.5], ["Ir", "8j", 0.0696, 0.2158, 0.5], ["B", "4g", 0.375, 0.875, 0]], "relaxed_in": "r²SCAN", "starting_structure": "a measured one from the Crystallography Open Database"}, "ground_state": {"method": "r²SCAN", "program": "dft", "energy_above_hull_meV_per_atom": 0, "magnetic_order": "ferromagnetic"}, "notes_on_the_results": {"notes": ["With 2% less and more volume (steps of 0.02 in ln V), and the shape and atoms relaxed, in the same magnetic order, the pressure changes by +5.24 and −4.76 GPa, which is a bulk modulus of 250 GPa. Each 1% of volume changes a by 0.33% and c by 0.34%.", "The integral of the spin density's size, which is 0.50 μB per atom, changes by −0.81% when squeezed and by +0.77% when stretched, so d ln m/d ln V is 0.39. The net moment changes by −0.013 and +0.011 μB per formula unit."]}, "run_times": {"this_property": ["r²SCAN relaxation in a fixed cell, 7 runs (20 atoms, 324 k-points, spin-polarised): from 44 s (2 steps) to 62 s (4 steps) on 16 vCPUs (AMD EPYC), summing to 5.7 min."]}}